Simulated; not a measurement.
{"formula": "CaB2C2", "space_group": "P4/mbm", "property": "electric field gradients and quadrupole couplings", "method": {"name": "r²SCAN", "program": "dft", "known_error": "In our tests on 74 crystals, 83 quadrupole couplings of various elements lay typically 10% from the measured ones, and within 25% four times in five, though small ones can be far off."}, "notes": ["The gradients are for atoms at rest. Vzz is the tensor's principal value of largest size. A coupling is the size of eQVzz/h, for the isotope's tabulated quadrupole moment Q (Stone, IAEA, INDC(NDS)-0833, 2021)."], "caution": "Some of these results are doubtful; see the notes after them.", "values": {"sites": {"Ca": {"Vzz_1e21_V_per_m2": -0.64, "asymmetry": 0.0, "isotope": "43Ca", "quadrupole_coupling_size_MHz": 0.634, "highest_NQR_line_MHz": 0.136}, "B": {"Vzz_1e21_V_per_m2": 2.54, "asymmetry": 0.16, "Vzz_axis": "along c", "isotope": "11B", "quadrupole_coupling_size_MHz": 2.5, "highest_NQR_line_MHz": 1.25}, "C": {"Vzz_1e21_V_per_m2": 2.76, "asymmetry": 0.05}}}, "structure": {"cell": {"a": 5.341, "c": 3.738}, "sites": [["Ca", "2a", 0, 0, 0], ["B", "4h", 0.139, 0.639, 0.5], ["C", "4h", 0.3404, 0.8404, 0.5]], "relaxed_in": "r²SCAN", "starting_structure": "a calculated one from the Alexandria database"}, "ground_state": {"method": "r²SCAN", "program": "dft", "energy_above_hull_meV_per_atom": 22, "magnetic_order": "none"}, "notes_on_the_results": {"notes": ["By Löwdin's projections, B's p orbital along the axis of Vzz holds 0.65 electrons, and the two across it 0.82 each on average. These counts move charge from anions to cations, so they compare only between sites with like neighbours, and to about 0.03 electron. In our tests an imbalance of under 0.2 electron followed the gradient poorly.", "At Ca and C, a coarser mesh of k-points may change the gradient by up to a quarter, or by 0.04 × 10²¹ V/m² where it is small.", "The remaining notes are on the crystal's structure and ground state.", "The crystal lies 22 meV per atom above another structure of this formula, one from the Materials Project in space group I4/mcm."]}, "run_times": {"this_property": ["r²SCAN single point with electric field gradients (10 atoms, 3,630 k-points): 7 s on 16 vCPUs (AMD EPYC).", "r²SCAN single point with electric field gradients (10 atoms, 1,764 k-points): 7 s on 4 vCPUs (AMD EPYC).", "r²SCAN single point (10 atoms, 800 k-points): 6 s on 4 vCPUs (AMD EPYC).", "Together these used 2.7 vCPU-minutes."]}}